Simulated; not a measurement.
{"formula": "Ag2Au8Zn3", "space_group": "Cmmm", "property": "relaxed structure and formation energy", "method": {"name": "r²SCAN", "program": "dft", "known_error": "On alloys and other crystals with few anions or none in our tests, it missed measured formation enthalpies by 0.05 eV per atom and volumes by 1.5% on average. Its competing phases and elements may have used any of our builds. Put on one zero, their energies agreed within 0.13 meV per atom in nine of ten, but about one magnetic run in fifty ended in another state."}, "notes": ["DFT took every step of the relaxation. No distortion of lower symmetry was looked for, except any that an order of spins or orbitals brings, so the crystal may be unstable against one.", "The values with spin–orbit coupling rest on a further run, with no atom moved. All the others leave it out.", "The hull is built from a list of measured and predicted phases of these elements, in the same method. Most of those were relaxed by a learned potential and then loosely by DFT, which in a few left the potential's cell as it was.", "In our tests the cohesive energies of 22 transition metals missed by 0.4 eV per atom on average, and a compound carries its elements' errors in proportion.", "The states at the Fermi level are averaged over about 0.1 eV.", "A label such as Au1 counts that element's sites, in the structure's order.", "The formation energy is relative to fcc Ag, fcc Au and hcp Zn.", "Our list of phases has no other structure of this formula, so none was compared."], "caution": "Some of these results are doubtful; see the notes after them.", "structure": {"cell": {"a": 7.189, "b": 14.621, "c": 4.471}, "sites": [["Ag", "4i", 0, 0.234, 0], ["Au", "4j", 0, 0.1188, 0.5], ["Au", "4j", 0, 0.3477, 0.5], ["Au", "8p", 0.2118, 0.397, 0], ["Zn", "2a", 0, 0, 0], ["Zn", "4h", 0.2886, 0, 0.5]], "relaxed_in": "r²SCAN", "before_relaxation": {"source": "a calculated one from the Alexandria database", "space_group": "Cmmm", "cell": {"a": 7.168, "b": 14.87, "c": 4.548}, "sites": [["Ag", "4i", 0, 0.2327, 0], ["Au", "4j", 0, 0.1189, 0.5], ["Au", "4j", 0, 0.3438, 0.5], ["Au", "8p", 0.2083, 0.3978, 0], ["Zn", "2a", 0, 0, 0], ["Zn", "4h", 0.2938, 0, 0.5]]}}, "values": {"formation_energy_eV_per_atom": -0.061, "energy_above_hull_meV_per_atom": 89, "cohesive_energy_eV_per_atom": 2.95, "band_gap_eV": 0.0, "states_at_fermi_level_per_eV_per_atom": 0.26, "unenhanced_sommerfeld_coefficient_mJ_per_K2_per_mol_of_atoms": 0.61, "density_g_per_cm3": 14.05, "volume_Å3_per_atom": 18.08, "magnetic_order": "none", "formation_energy_with_spin_orbit_eV_per_atom": -0.06, "band_gap_with_spin_orbit_eV": 0.0, "states_at_fermi_level_with_spin_orbit_per_eV_per_atom": 0.27, "dimensions_of_bonding": 3, "is_polar": false, "nearest_neighbours_Å": {"Au–Zn": 2.56, "Ag–Au": 2.79}, "neighbours": {"Ag": "8 Au at 2.79 to 2.83 Å", "Au1": "4 Zn (2 at 2.71 and 2 at 2.83 Å), 2 Ag at 2.80 Å and 5 Au (4 at 3.06 and 1 at 3.35 Å)", "Au2": "2 Zn at 2.70 Å, 2 Ag at 2.79 Å and 5 Au (4 at 2.80 and 1 at 3.35 Å)", "Au3": "3 Zn (1 at 2.56 and 2 at 2.70 Å), 6 Au at 2.80 to 3.06 Å and 2 Ag at 2.82 and 2.83 Å", "Zn1": "8 Au (4 at 2.56 and 4 at 2.83 Å) and 4 Zn at 3.05 Å", "Zn2": "8 Au (6 at 2.70 and 2 at 2.71 Å) and 3 Zn (1 at 3.04 and 2 at 3.05 Å)"}, "shortest_distances_of_other_pairs_Å": {"Ag–Zn": 3.42, "Ag–Ag": 3.62}, "lowest_mixture_of_other_formulas": [{"formula": "Au3Zn", "space_group": "Cmce", "share_of_atoms": 0.462, "formation_energy_eV_per_atom": -0.149, "structure_is_from": "the Materials Project"}, {"formula": "AgAu2Zn", "space_group": "P4/mmm", "share_of_atoms": 0.462, "formation_energy_eV_per_atom": -0.162, "structure_is_by_analogy": true}, {"formula": "AgAu", "space_group": "P4/mmm", "share_of_atoms": 0.077, "formation_energy_eV_per_atom": -0.079, "structure_is_by_analogy": true}], "energy_above_that_mixture_meV_per_atom": 89, "lower_form_from_a_second_start": {"space_group": "Cmmm", "cell": {"a": 7.623, "b": 15.465, "c": 4.095}, "sites": [["Ag", "4i", 0, 0.2457, 0], ["Au", "4j", 0, 0.1172, 0.5], ["Au", "4j", 0, 0.3703, 0.5], ["Au", "8p", 0.2413, 0.3865, 0], ["Zn", "2a", 0, 0, 0], ["Zn", "4h", 0.277, 0, 0.5]]}}, "notes_on_the_results": {"notes": ["Started from a learned potential's guess instead, DFT relaxes the crystal into another form, with space group Cmmm and 18.57 Å³ per atom, which is 5 meV per atom lower, and which the energy above the hull doesn't count.", "Neighbours in that form: Ag has 8 Au (2 at 2.81, 2 at 2.84 and 4 at 2.85 Å). Au1 has 4 Zn (2 at 2.73 and 2 at 2.78 Å), 4 Au at 2.84 Å and 2 Ag at 2.85 Å. Au2 has 2 Zn at 2.63 Å, 4 Au at 2.76 Å and 2 Ag at 2.81 Å. Au3 has 3 Zn (1 at 2.64 and 2 at 2.70 Å), 4 Au (2 at 2.76 and 2 at 2.84 Å) and 2 Ag at 2.84 and 2.85 Å. Zn1 has 8 Au (4 at 2.64 and 4 at 2.73 Å) and 4 Zn at 2.94 Å [cuboctahedron]. Zn2 has 8 Au (2 at 2.63, 4 at 2.70 and 2 at 2.78 Å) and 2 Zn at 2.94 Å. The shortest Ag–Zn distance is 3.80 Å and Ag–Ag 3.81 Å.", "The other values and the later notes are of the crystal, and not of that form.", "No lower state came from starting with parallel spins."]}, "run_times": {"relaxation_and_ground_state": ["The learned potential PET-MAD, first guess at the structure, which DFT may not use (13 atoms): 11 s on 4 vCPUs (AMD EPYC).", "r²SCAN single point, 6 runs (13 atoms): from 20 s (48 k-points, spin-polarised) to 39 s (144 k-points, spin-polarised, light settings) on 4 vCPUs (Intel Xeon), summing to 2.6 min.", "r²SCAN single point, 4 runs (13 atoms): from 11 s (168 k-points, spin-polarised, light settings) to 18 s (384 k-points) on 16 vCPUs (Intel Xeon), summing to 58 s.", "r²SCAN relaxation, 4 runs (13 atoms): from 17 s (168 k-points, 6 steps) to 36 s (400 k-points, 7 steps) on 16 vCPUs, summing to 1.7 min.", "r²SCAN relaxation (13 atoms, 60 k-points, 4 steps): 22 s on 4 vCPUs (Intel Xeon).", "r²SCAN single point with band energies (13 atoms, 192 k-points, bands at 177 k-points): 33 s on 16 vCPUs (Intel Xeon).", "r²SCAN single point with density of states (13 atoms, 105 k-points, 840-point k-mesh for the density of states): 28 s on 16 vCPUs (Intel Xeon).", "r²SCAN+SOC single point with density of states (13 atoms, 105 k-points, 840-point k-mesh for the density of states): 94 s on 16 vCPUs (Intel Xeon).", "Together these used 97 vCPU-minutes."]}}